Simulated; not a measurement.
{"material": "amorphous SiO₂/largely crystalline HfO₂ with an oxide layer of 75% Zr and 25% Pb", "family": "dipole layers between amorphous silica and largely crystalline hafnia", "design": {"dopant": "Zr", "codopant": "Pb", "share": 25}, "added_cations_1e14_per_cm2": {"Pb": 1.81, "Zr": 5.44}, "method": "Learned potentials made this structure. NEP89 quenched the two films, and PET-MAD relaxed them, and then, with every mass set to 25 u, melted the middle of the stack at 5000 K, held it at 3200 K for 4.5 ps, cooled it to 1400 K in 9 ps and then to 100 K, and relaxed it. r²SCAN at 500 eV (PAW, Γ point, dipole correction) then relaxed it for up to 12 steps, towards 0.12 eV/Å. Atoms tagged 0 stayed where the potentials put them, and those tagged 2 moved as one body. The undoped stacks' and crystalline oxides' values were calculated beforehand in the DFT code, with the same PAW files. A threshold shift is the vacuum step of a blank, which is the same stack with a layer of HfO₂, less this stack's.", "check_against_measurements": "This method missed its check: for six elements, differences between mean shifts were 0.32 V off, where 0.25 was allowed and predicting no change gives 0.44. That supports a large change's direction, and not its size. The other quantities are unchecked. No measured shift was compared for Pb. No measured shift was compared for Zr.", "limits": "There is no silicon channel, gate metal or fixed charge, and the layer was put at the interface by hand. The potentials have no explicit long-range electrostatics. PET-MAD's energies favour large dipoles more than r²SCAN's do, so it probably exaggerates differences between layers. The slab's free faces can set its gap. The melt's height is fixed by an assumed volume for each oxide, which the added thickness mostly repeats.", "note": "This is one small glass. Its step scatters from glass to glass by 0.6 to 1.2 V, depending on the layer, so only the mean of many is a prediction. A state's shares are as the DFT code divides it among the atoms, and another division would give other shares.", "zero_of_the_shifts": "The blank only adds HfO₂ to HfO₂, which should shift nothing, yet its vacuum step lies 0.26 ± 0.05 V from that of the stack with no layer, for an unknown cause. So the zero of these shifts is unsure by about that much, and those from the blank were mostly more negative than the measured ones. This layer's mean shift is negative from the blank and positive from the stack with no layer, so the calculation doesn't show which way it moves a threshold.", "threshold_shift_of_all_cells_V": {"mean": -0.246, "standard_error": 0.059, "cells": 128, "mean_from_the_stack_with_no_layer": 0.019}, "r2SCAN": {"vacuum_step_hafnia_less_silica_eV": -1.102, "slab_gap_eV": 4.367, "highest_filled_state_shares": {"O": 0.95, "Si": 0.0, "Hf": 0.05, "Zr": 0.0, "Pb": 0.0}, "lowest_empty_state_shares": {"O": 0.45, "Si": 0.0, "Hf": 0.51, "Zr": 0.03, "Pb": 0.01}, "threshold_shift_V": -0.423, "largest_force_left_eV_per_angstrom": 0.112, "dopants": {"Pb": {"effective_coordination_number": 4.06, "oxygen_bond_angstrom": 2.433, "share_of_its_oxygens_on_Si": 0.2, "share_of_its_oxygens_on_Hf": 0.7}, "Zr": {"effective_coordination_number": 5.47, "oxygen_bond_angstrom": 2.081, "share_of_its_oxygens_on_Si": 0.43, "share_of_its_oxygens_on_Hf": 0.61}}, "Si_O_Si_bridges": 42, "oxygens_on_one_Si": 12, "O_O_bonds": 0}, "structure_from_the_learned_potentials": {"cell_angstrom": [10.5, 10.5, 29.0], "elements": "O Si Si O O O Si O O O O Si O Si Si O Si Si O O O Si Si O O O O O O O O O Si O O O Si Si O O O Si O O O O Si O Si O Si O O O O Si O O Si Si O O Si Si O O Si O Si O O O Hf O O Hf O O Hf O O O Hf Hf Hf O O Hf O O Hf O O Hf O O O Hf O O O O O O Hf Hf O O O O O O O O O O O Hf Hf O O O O O O Hf Hf O O Hf O O Hf Hf Hf O O O O Hf O Hf Hf Hf O O O O Zr Zr Zr Pb O O O Zr O Zr O O Zr O Pb O O O", "tags": "1101111001111010111110111011011110010100000000110000011001111100100100001221221122211221221112221111111221112112122212211121221222112222211112211111111111111111111111", "positions_angstrom": [[1.584, 2.816, 9.666], [1.429, 7.89, 9.34], [0.545, 3.571, 8.738], [5.288, 0.251, 15.23], [10.249, 4.509, 9.773], [7.473, 2.57, 11.783], [6.125, 1.598, 11.887], [4.433, 6.752, 5.151], [5.133, 9.379, 5.647], [8.864, 9.295, 10.495], [4.853, 5.489, 9.383], [10.246, 5.646, 10.902], [6.279, 8.65, 14.449], [8.955, 9.348, 6.787], [1.042, 1.328, 13.594], [5.259, 4.156, 5.207], [1.214, 5.638, 13.707], [7.636, 8.225, 10.388], [1.619, 3.458, 18.891], [5.51, 1.06, 10.452], [8.829, 5.153, 11.664], [8.358, 6.497, 8.041], [1.245, 0.034, 11.013], [3.288, 3.78, 11.408], [2.561, 0.995, 10.971], [4.256, 7.725, 7.588], [0.234, 6.997, 10.05], [8.757, 7.144, 14.159], [6.817, 6.023, 7.965], [5.066, 2.436, 12.734], [7.105, 7.71, 11.804], [8.301, 6.909, 9.638], [6.232, 0.188, 9.276], [9.848, 2.943, 7.764], [9.446, 10.3, 8.001], [0.78, 0.008, 12.591], [4.066, 5.213, 5.585], [2.24, 2.597, 11.152], [5.896, 3.523, 7.617], [5.955, 1.586, 5.692], [10.474, 4.151, 5.474], [6.244, 3.152, 6.071], [1.408, 8.662, 7.824], [2.59, 8.597, 5.584], [10.284, 9.016, 5.862], [8.441, 7.936, 7.361], [7.529, 4.175, 11.402], [10.477, 0.717, 10.2], [6.064, 0.06, 6.305], [7.864, 3.404, 5.885], [1.165, 8.214, 6.291], [2.559, 4.74, 5.137], [1.379, 4.453, 7.64], [7.725, 0.888, 9.37], [6.392, 0.218, 12.74], [1.242, 4.994, 6.089], [0.971, 6.608, 6.12], [2.599, 6.763, 9.266], [5.446, 9.939, 13.793], [9.135, 0.093, 9.544], [6.46, 9.085, 9.61], [7.082, 4.18, 9.851], [9.262, 3.897, 6.549], [3.867, 6.323, 8.378], [1.651, 9.105, 10.389], [5.434, 0.229, 7.805], [4.122, 8.143, 5.99], [1.711, 7.198, 13.965], [6.134, 4.733, 8.678], [9.126, 5.378, 7.191], [7.634, 10.082, 6.148], [3.843, 5.244, 7.184], [3.404, 2.595, 18.56], [5.536, 7.656, 22.046], [5.535, 10.379, 21.853], [3.372, 4.538, 16.002], [9.036, 7.655, 22.045], [7.288, 5.17, 23.807], [0.21, 7.325, 18.408], [2.906, 2.67, 16.515], [9.038, 10.379, 21.853], [0.285, 2.729, 23.857], [9.036, 3.877, 23.434], [7.456, 7.566, 18.582], [6.901, 9.682, 16.258], [3.785, 5.17, 23.808], [9.034, 2.405, 22.045], [6.554, 3.904, 16.533], [3.785, 7.978, 23.86], [7.285, 2.728, 23.863], [9.029, 0.142, 19.592], [0.35, 0.715, 20.196], [9.278, 1.237, 17.988], [9.037, 9.126, 23.436], [0.286, 7.978, 23.859], [0.287, 10.42, 23.81], [7.067, 2.072, 16.076], [2.13, 5.104, 19.8], [3.761, 6.537, 16.207], [4.754, 6.456, 13.552], [7.149, 6.366, 20.216], [9.227, 8.68, 19.12], [1.687, 8.611, 18.808], [0.285, 5.17, 23.808], [2.036, 3.876, 23.434], [5.471, 0.206, 19.523], [3.709, 6.476, 20.074], [6.814, 9.596, 18.365], [7.286, 10.419, 23.81], [3.714, 1.193, 20.204], [3.43, 9.017, 16.39], [9.038, 5.13, 21.85], [3.922, 3.913, 20.038], [2.037, 10.378, 21.853], [5.536, 5.13, 21.851], [5.536, 2.405, 22.047], [7.287, 1.022, 20.198], [5.536, 3.876, 23.434], [7.285, 6.541, 22.334], [4.091, 9.25, 19.311], [7.113, 5.449, 15.294], [0.39, 6.203, 20.154], [2.036, 2.404, 22.045], [8.952, 6.165, 18.093], [3.786, 2.729, 23.86], [3.786, 1.29, 22.336], [5.442, 5.236, 19.595], [7.286, 7.978, 23.861], [2.035, 5.13, 21.851], [2.036, 9.126, 23.435], [4.6, 4.26, 17.644], [1.999, 6.175, 18.03], [0.285, 6.54, 22.333], [5.537, 9.126, 23.436], [0.284, 1.29, 22.334], [2.035, 7.656, 22.043], [3.786, 10.42, 23.811], [4.929, 1.211, 17.88], [0.127, 5.176, 14.787], [2.172, 10.297, 19.705], [2.32, 0.739, 17.983], [7.285, 1.29, 22.336], [3.785, 6.541, 22.333], [3.548, 7.631, 18.049], [4.94, 3.961, 15.015], [8.562, 10.348, 15.656], [4.025, 9.339, 13.387], [10.306, 1.687, 14.559], [3.539, 7.728, 14.551], [4.465, 4.322, 12.953], [9.046, 1.908, 16.144], [9.002, 4.213, 19.416], [6.875, 4.171, 18.581], [0.794, 5.555, 12.141], [6.423, 4.907, 12.376], [3.393, 0.619, 16.183], [5.497, 6.918, 18.295], [9.076, 5.965, 15.873], [1.306, 2.554, 12.526], [2.596, 4.771, 14.037], [6.878, 6.745, 13.528], [7.588, 7.843, 16.602], [10.168, 8.881, 14.596], [2.263, 0.862, 14.575], [8.783, 3.93, 16.562], [10.436, 7.5, 16.437]]}, "structure_after_r2SCAN": {"cell_angstrom": [10.5, 10.5, 29.0], "elements": "O Si Si O O O Si O O O O Si O Si Si O Si Si O O O Si Si O O O O O O O O O Si O O O Si Si O O O Si O O O O Si O Si O Si O O O O Si O O Si Si O O Si Si O O Si O Si O O O Hf O O Hf O O Hf O O O Hf Hf Hf O O Hf O O Hf O O Hf O O O Hf O O O O O O Hf Hf O O O O O O O O O O O Hf Hf O O O O O O Hf Hf O O Hf O O Hf Hf Hf O O O O Hf O Hf Hf Hf O O O O Zr Zr Zr Pb O O O Zr O Zr O O Zr O Pb O O O", "tags": "1101111001111010111110111011011110010100000000110000011001111100100100001221221122211221221112221111111221112112122212211121221222112222211112211111111111111111111111", "positions_angstrom": [[1.595, 2.786, 9.611], [1.428, 7.878, 9.318], [0.545, 3.571, 8.738], [5.291, 0.237, 15.049], [10.231, 4.488, 9.757], [7.524, 2.57, 11.749], [6.162, 1.618, 11.836], [4.433, 6.752, 5.151], [5.133, 9.379, 5.647], [8.872, 9.296, 10.472], [4.859, 5.494, 9.383], [10.229, 5.651, 10.848], [6.226, 8.624, 14.298], [8.955, 9.348, 6.787], [1.034, 1.336, 13.482], [5.259, 4.156, 5.207], [1.212, 5.645, 13.598], [7.633, 8.243, 10.344], [1.588, 3.431, 18.653], [5.514, 1.112, 10.404], [8.83, 5.158, 11.633], [8.358, 6.497, 8.041], [1.252, 0.024, 10.954], [3.346, 3.729, 11.295], [2.583, 0.959, 10.908], [4.256, 7.725, 7.588], [0.21, 6.984, 9.972], [8.754, 7.117, 13.98], [6.817, 6.023, 7.965], [5.113, 2.437, 12.709], [7.057, 7.734, 11.731], [8.298, 6.908, 9.632], [6.239, 0.21, 9.259], [9.848, 2.943, 7.764], [9.446, 10.3, 8.001], [0.749, 0.012, 12.511], [4.066, 5.213, 5.585], [2.276, 2.563, 11.072], [5.896, 3.523, 7.617], [5.955, 1.586, 5.692], [10.474, 4.151, 5.474], [6.244, 3.152, 6.071], [1.408, 8.662, 7.824], [2.59, 8.597, 5.584], [10.284, 9.016, 5.862], [8.441, 7.936, 7.361], [7.55, 4.169, 11.363], [10.491, 0.723, 10.153], [6.064, 0.06, 6.305], [7.864, 3.404, 5.885], [1.165, 8.214, 6.291], [2.559, 4.74, 5.137], [1.379, 4.453, 7.64], [7.734, 0.904, 9.366], [6.452, 0.205, 12.621], [1.242, 4.994, 6.089], [0.971, 6.608, 6.12], [2.601, 6.756, 9.267], [5.442, 9.93, 13.615], [9.138, 0.102, 9.535], [6.474, 9.108, 9.561], [7.11, 4.166, 9.816], [9.262, 3.897, 6.549], [3.867, 6.323, 8.378], [1.64, 9.073, 10.383], [5.434, 0.229, 7.805], [4.122, 8.143, 5.99], [1.684, 7.211, 13.835], [6.134, 4.733, 8.678], [9.126, 5.378, 7.191], [7.634, 10.082, 6.148], [3.843, 5.244, 7.184], [3.371, 2.567, 18.38], [5.506, 7.608, 21.808], [5.504, 10.331, 21.615], [3.287, 4.573, 15.893], [9.005, 7.607, 21.807], [7.257, 5.121, 23.57], [0.197, 7.3, 18.2], [2.926, 2.656, 16.326], [9.008, 10.331, 21.615], [0.254, 2.68, 23.62], [9.005, 3.828, 23.196], [7.45, 7.523, 18.371], [6.863, 9.642, 16.091], [3.754, 5.122, 23.57], [9.003, 2.357, 21.807], [6.499, 3.905, 16.344], [3.754, 7.93, 23.622], [7.255, 2.68, 23.625], [9.0, 0.11, 19.372], [0.325, 0.664, 19.954], [9.205, 1.26, 17.803], [9.006, 9.077, 23.198], [0.256, 7.93, 23.621], [0.256, 10.372, 23.572], [7.005, 2.107, 15.824], [2.102, 5.075, 19.568], [3.787, 6.559, 15.996], [4.714, 6.464, 13.368], [7.128, 6.322, 19.991], [9.224, 8.655, 18.888], [1.682, 8.569, 18.574], [0.254, 5.122, 23.57], [2.006, 3.827, 23.196], [5.449, 0.174, 19.315], [3.673, 6.446, 19.839], [6.797, 9.549, 18.183], [7.255, 10.37, 23.572], [3.686, 1.154, 19.983], [3.439, 9.02, 16.205], [9.007, 5.081, 21.612], [3.88, 3.879, 19.851], [2.006, 10.33, 21.615], [5.506, 5.082, 21.614], [5.506, 2.357, 21.809], [7.259, 0.988, 19.976], [5.506, 3.828, 23.197], [7.255, 6.493, 22.096], [4.076, 9.222, 19.091], [7.088, 5.45, 15.133], [0.372, 6.168, 19.921], [2.006, 2.356, 21.807], [8.935, 6.125, 17.894], [3.755, 2.681, 23.623], [3.755, 1.241, 22.098], [5.408, 5.21, 19.386], [7.256, 7.929, 23.624], [2.004, 5.081, 21.613], [2.005, 9.077, 23.197], [4.542, 4.287, 17.492], [1.99, 6.12, 17.771], [0.254, 6.492, 22.096], [5.506, 9.078, 23.198], [0.254, 1.242, 22.097], [2.005, 7.608, 21.805], [3.755, 10.371, 23.573], [4.923, 1.2, 17.675], [0.142, 5.158, 14.679], [2.149, 10.252, 19.476], [2.306, 0.716, 17.779], [7.254, 1.242, 22.098], [3.755, 6.493, 22.096], [3.544, 7.607, 17.832], [4.876, 4.027, 14.903], [8.504, 10.344, 15.495], [4.024, 9.354, 13.174], [10.293, 1.711, 14.423], [3.526, 7.758, 14.358], [4.462, 4.325, 12.855], [8.981, 1.91, 15.953], [8.982, 4.124, 19.16], [6.829, 4.106, 18.4], [0.813, 5.545, 12.038], [6.42, 4.898, 12.295], [3.416, 0.627, 16.003], [5.492, 6.896, 18.084], [9.056, 5.954, 15.698], [1.328, 2.556, 12.427], [2.584, 4.773, 13.905], [6.845, 6.73, 13.418], [7.585, 7.813, 16.394], [10.127, 8.878, 14.428], [2.266, 0.849, 14.42], [8.736, 3.922, 16.392], [10.413, 7.488, 16.248]]}, "run_times": ["melt and quench of 2 cells with the learned potential PET-MAD, 64 runs (166 atoms): 2,293 to 5,320 s each on 4 vCPUs (AMD EPYC, Intel Xeon).", "r²SCAN relaxation, 128 runs (166 atoms): 128 to 1,080 s each on 16 vCPUs (AMD EPYC, Intel Xeon).", "HSE06 single point, 4 runs (166 atoms): 468 to 737 s each on 16 vCPUs (AMD EPYC, Intel Xeon)."]}